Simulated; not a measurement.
{"formula": "MnCuAu4", "space_group": "P4/mmm", "property": "magnetic ground state among collinear orders", "method": {"name": "r²SCAN", "program": "dft", "known_error": "On metals of V to Ni other than oxides and halides in our tests, it told rightly whether a magnet has a net moment or is an antiferromagnet in 82 of 96, made strong magnets' net moments 14% too large on average, and gave moments to 13 of 22 that have no magnetic order. Its competing phases and elements may have used any of our builds. Put on one zero, their energies agreed within 0.13 meV per atom in nine of ten, but about one magnetic run in fifty ended in another state."}, "notes": ["The moments are spins alone, and a site's is that within a sphere whose radius is about 0.4 of its atom's shortest bond.", "A label such as Au2 counts that element's sites, in the structure's order.", "The values with spin–orbit coupling rest on a further run, with no atom moved and the spins started along c. All the others leave it out.", "Plain r²SCAN's moments in the antiferromagnetic metals that we tested were about right where the measured ones are large, but 1 to 2 μB too high where those are about 2 μB or less. Plain r²SCAN also gives moments, small or large, to many metals that have no magnetic order."], "caution": "Some of these results are doubtful; see the notes after them.", "structure": {"cell": {"a": 3.296, "c": 8.963}, "sites": [["Mn", "1a", 0, 0, 0], ["Cu", "1d", 0.5, 0.5, 0.5], ["Au", "2g", 0, 0, 0.3458], ["Au", "2h", 0.5, 0.5, 0.1622]], "relaxed_in": "r²SCAN", "starting_structure": "a calculated one from the Open Quantum Materials Database"}, "values": {"magnetic_order": "antiferromagnetic", "kind_of_order_is_decided_in_this_method": true, "net_moment_μB_per_formula_unit": 0.0, "site_moments_μB": {"Mn": [4.17, -4.17], "Au2": [0.06, -0.06]}, "with_spin_orbit": {"sizes_of_spin_moments_μB": {"Mn": 4.16}}, "without_it_on_the_same_k_points": {"sizes_of_spin_moments_μB": {"Mn": 4.18}}, "list_of_orders": [{"order": "the ground state's order (spins opposed in none of the Mn–Mn pairs at 3.29 Å, none at 4.65 Å and all at 9.03 Å)", "energy_meV_per_magnetic_atom": -10.5}, {"order": "parallel spins", "energy_meV_per_magnetic_atom": 0}, {"order": "spins opposed in half of the Mn–Mn pairs at 3.29 Å, half at 4.65 Å and none at 9.03 Å", "energy_meV_per_magnetic_atom": 41}, {"order": "spins opposed in half of the Mn–Mn pairs at 3.29 Å, all at 4.65 Å and none at 9.03 Å", "energy_meV_per_magnetic_atom": 46}, {"order": "spins opposed in all of the Mn–Mn pairs at 3.29 Å, none at 4.65 Å and none at 9.03 Å", "energy_meV_per_magnetic_atom": 66}]}, "ground_state": {"method": "r²SCAN", "program": "dft", "energy_above_hull_meV_per_atom": 29}, "notes_on_the_results": {"notes": ["By their coarse meshes of k-points, the list's energies can be several meV off.", "Spins are parallel out to 7.37 Å, and opposed in all of the Mn–Mn pairs at 8.96 Å and in none at 9.32 Å. The spins form alternating (001) layers, 9.0 Å apart.", "This is the lowest state found from seven collinear starts. The list's distances and energies, per Mn, are from rougher runs with fewer k-points, on the structure relaxed from parallel spins. With the two compared states relaxed and with the full k-points, this state lies 6.2 meV per Mn below parallel spins. The list leaves out further states, from +89 up."]}}